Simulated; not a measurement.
{"material": "amorphous SiO₂/largely crystalline HfO₂ with an oxide layer of 75% Pm and 25% W", "family": "dipole layers between amorphous silica and largely crystalline hafnia", "design": {"dopant": "W", "codopant": "Pm", "share": 75}, "added_cations_1e14_per_cm2": {"Pm": 5.44, "W": 1.81}, "method": "Learned potentials made this structure. NEP89 quenched the two films, and PET-MAD relaxed them, and then, with every mass set to 25 u, melted the middle of the stack at 5000 K, held it at 3200 K for 4.5 ps, cooled it to 1400 K in 9 ps and then to 100 K, and relaxed it. r²SCAN in our DFT code at 500 eV (PAW, Γ point, dipole correction) then relaxed it for up to 12 steps, towards 0.12 eV/Å. Atoms tagged 0 stayed where the potentials put them, and those tagged 2 moved as one body. The undoped stacks' and crystalline oxides' values were calculated beforehand in our DFT code, with the same PAW files. A threshold shift is the vacuum step of a blank, which is the same stack with a layer of HfO₂, less this stack's. The learned potential is poor for open 4f shells, so it melted La in place of Pm, and only the DFT relaxation tells the two apart. There Pm is trivalent, with its 4f electrons held in the core, so their levels are left out of the gap.", "check_against_measurements": "This method missed its check: for six elements, differences between mean shifts were 0.32 V off, where 0.25 was allowed and predicting no change gives 0.44. That supports a large change's direction, and not its size. The other quantities are unchecked. No measured shift was compared for Pm. No measured shift was compared for W.", "limits": "There is no silicon channel, gate metal or fixed charge, and the layer was put at the interface by hand. The potentials have no explicit long-range electrostatics. PET-MAD's energies favour large dipoles more than r²SCAN's do, so it probably exaggerates differences between layers. The slab's free faces can set its gap. The melt's height is fixed by an assumed volume for each oxide, which the added thickness mostly repeats.", "note": "This is one small glass. Its step scatters from glass to glass by 0.6 to 1.2 V, depending on the layer, so only the mean of many is a prediction. A state's shares are as our DFT code divides it among the atoms, and another division would give other shares.", "caution": "Some of these results are doubtful; see the notes after them.", "zero_of_the_shifts": "The blank only adds HfO₂ to HfO₂, which should shift nothing, yet its vacuum step lies 0.26 ± 0.05 V from that of the stack with no layer, for an unknown cause. So the zero of these shifts is unsure by about that much, and those from the blank were mostly more negative than the measured ones.", "threshold_shift_of_all_cells_V": {"mean": -0.418, "standard_error": 0.075, "cells": 128, "mean_from_the_stack_with_no_layer": -0.153}, "r2SCAN": {"vacuum_step_hafnia_less_silica_eV": -1.268, "slab_gap_eV": 3.061, "highest_filled_state_shares": {"O": 0.95, "Si": 0.0, "Hf": 0.04, "Pm": 0.0, "W": 0.0}, "lowest_empty_state_shares": {"O": 0.4, "Si": 0.0, "Hf": 0.06, "Pm": 0.0, "W": 0.54}, "threshold_shift_V": 0.241, "largest_force_left_eV_per_angstrom": 0.174, "dopants": {"Pm": {"effective_coordination_number": 5.23, "oxygen_bond_angstrom": 2.344, "share_of_its_oxygens_on_Si": 0.65, "share_of_its_oxygens_on_Hf": 0.54}, "W": {"effective_coordination_number": 4.93, "oxygen_bond_angstrom": 1.856, "share_of_its_oxygens_on_Si": 0.09, "share_of_its_oxygens_on_Hf": 0.82}}, "Si_O_Si_bridges": 37, "oxygens_on_one_Si": 22, "O_O_bonds": 0}, "structure_from_the_learned_potentials": {"cell_angstrom": [10.5, 10.5, 30.0], "elements": "O Si O Si O O O O O O Si O Si O O O O Si O Si O O O Si O O Si O O O O Si Si Si O O Si O Si O O O O O O O Si Si Si O Si O Si Si O Si O O O O Si O Si Si O O O O O O Si O O Hf O O O O O O O Hf O O Hf O O Hf Hf Hf Hf O O O O O Hf O O O O O Hf O Hf Hf Hf O Hf O Hf Hf O O O Hf O Hf Hf O O O O Hf O O O O O O Hf O O Hf O O Hf O O Hf Hf O O O O Pm O O O O Pm Pm O Pm O O Pm O W O O O W Pm O O O", "tags": "10001100010110110101101110011001111100011100111000100111100001000000010011211212221112221112221121211221212112211211211221221222211222112112221111111111111111111111111", "positions_angstrom": [[0.852, 3.854, 10.019], [8.499, 0.38, 6.702], [6.005, 5.307, 8.294], [9.253, 5.872, 7.237], [5.932, 2.046, 12.268], [6.919, 3.445, 10.17], [2.183, 1.842, 8.482], [8.112, 10.235, 8.145], [0.698, 2.908, 6.562], [6.355, 8.819, 9.369], [9.8, 2.844, 7.409], [7.574, 7.128, 10.867], [1.013, 2.29, 9.567], [5.594, 0.103, 7.675], [6.236, 9.229, 16.76], [8.438, 1.615, 11.74], [1.512, 9.627, 8.151], [6.065, 7.807, 10.595], [10.091, 1.973, 8.746], [9.118, 7.23, 10.12], [4.342, 4.133, 9.97], [7.318, 10.379, 5.69], [6.532, 0.879, 10.059], [4.007, 5.306, 11.048], [4.923, 6.578, 16.284], [7.854, 5.862, 6.404], [1.434, 7.113, 6.387], [2.741, 9.942, 12.143], [2.85, 8.352, 10.104], [1.994, 0.681, 6.122], [9.397, 4.352, 7.775], [3.467, 8.617, 11.599], [0.994, 0.848, 15.147], [5.215, 10.076, 15.785], [9.247, 5.971, 18.164], [5.018, 6.524, 10.583], [5.011, 2.874, 6.487], [5.503, 6.865, 6.186], [4.252, 7.87, 6.194], [9.707, 8.642, 10.564], [2.752, 5.991, 15.104], [1.228, 1.447, 10.89], [9.069, 6.907, 8.5], [4.816, 9.271, 5.478], [10.073, 6.064, 10.866], [2.406, 5.557, 11.034], [5.865, 4.756, 13.389], [2.5, 8.381, 8.543], [2.096, 2.129, 6.878], [8.59, 2.023, 6.679], [0.855, 5.014, 11.158], [5.71, 4.23, 5.906], [5.738, 3.947, 9.17], [9.174, 6.637, 16.648], [5.959, 6.367, 13.667], [7.024, 2.056, 11.06], [9.215, 3.394, 15.12], [1.685, 7.072, 8.007], [0.053, 6.23, 6.269], [9.991, 10.393, 6.396], [1.025, 9.971, 6.621], [4.489, 4.647, 12.489], [6.66, 10.376, 8.857], [6.28, 5.552, 6.693], [3.852, 8.416, 7.661], [5.303, 1.534, 5.605], [3.381, 3.003, 6.453], [5.571, 2.79, 8.031], [1.128, 8.597, 5.792], [2.225, 1.639, 14.429], [5.718, 0.02, 6.052], [2.946, 6.941, 5.702], [9.062, 8.255, 16.819], [4.708, 9.771, 18.642], [6.334, 9.34, 22.702], [1.304, 7.356, 17.238], [7.324, 4.28, 12.878], [6.332, 4.093, 22.703], [9.939, 3.475, 18.542], [8.085, 3.767, 24.514], [8.084, 9.018, 24.515], [4.582, 5.207, 22.997], [5.798, 0.615, 14.673], [0.974, 0.09, 20.918], [2.59, 1.181, 20.413], [9.833, 9.341, 22.698], [1.091, 1.324, 24.461], [8.083, 10.456, 22.988], [8.026, 9.762, 17.633], [3.061, 6.175, 17.142], [6.586, 1.361, 20.426], [9.836, 1.366, 22.507], [4.585, 1.324, 24.461], [2.83, 4.094, 22.704], [4.457, 4.371, 17.467], [7.85, 8.153, 19.518], [4.584, 10.455, 22.989], [4.593, 0.492, 20.602], [1.081, 3.765, 24.522], [0.722, 5.38, 20.626], [1.008, 2.471, 20.261], [6.333, 6.617, 22.512], [2.833, 7.871, 24.093], [8.081, 5.592, 20.794], [2.833, 2.618, 24.089], [9.789, 1.354, 20.331], [9.834, 2.62, 24.089], [3.227, 3.106, 19.642], [6.218, 5.029, 16.516], [1.079, 9.018, 24.516], [1.083, 5.205, 22.996], [8.178, 4.383, 19.159], [6.526, 0.223, 18.805], [2.836, 1.371, 22.501], [8.169, 0.169, 20.935], [1.332, 4.2, 19.212], [4.579, 3.765, 24.517], [6.433, 6.985, 20.318], [9.192, 2.338, 16.945], [9.836, 4.09, 22.702], [8.076, 1.328, 24.459], [8.215, 2.698, 20.37], [1.089, 6.577, 24.465], [1.082, 10.457, 22.988], [4.916, 5.36, 20.84], [2.838, 6.621, 22.509], [2.832, 9.345, 22.707], [9.833, 6.616, 22.512], [8.085, 6.576, 24.467], [4.281, 0.294, 16.87], [4.228, 7.157, 14.36], [6.332, 1.367, 22.503], [4.584, 9.014, 24.515], [6.334, 7.868, 24.093], [10.2, 6.117, 15.467], [4.328, 9.081, 14.806], [9.834, 7.873, 24.091], [3.031, 5.596, 19.142], [1.683, 4.595, 17.226], [6.331, 2.619, 24.087], [8.085, 5.206, 22.994], [4.584, 6.574, 24.471], [1.412, 9.999, 16.085], [5.048, 8.228, 19.835], [5.711, 3.985, 14.83], [10.441, 10.446, 11.751], [9.294, 0.764, 18.47], [0.564, 1.912, 16.308], [0.412, 9.128, 18.825], [6.321, 5.562, 18.734], [7.699, 1.92, 14.048], [9.93, 7.344, 20.218], [2.68, 10.378, 18.838], [4.037, 1.02, 13.134], [3.238, 7.414, 12.641], [10.366, 0.441, 14.067], [1.209, 4.097, 15.048], [0.497, 4.642, 12.71], [4.559, 4.386, 19.337], [7.777, 6.114, 15.912], [3.441, 8.272, 17.729], [7.503, 3.572, 17.387], [1.71, 9.074, 17.637], [8.941, 5.696, 13.549], [8.182, 0.759, 16.209], [5.146, 8.808, 11.58], [5.798, 3.069, 19.622]]}, "structure_after_r2SCAN": {"cell_angstrom": [10.5, 10.5, 30.0], "elements": "O Si O Si O O O O O O Si O Si O O O O Si O Si O O O Si O O Si O O O O Si Si Si O O Si O Si O O O O O O O Si Si Si O Si O Si Si O Si O O O O Si O Si Si O O O O O O Si O O Hf O O O O O O O Hf O O Hf O O Hf Hf Hf Hf O O O O O Hf O O O O O Hf O Hf Hf Hf O Hf O Hf Hf O O O Hf O Hf Hf O O O O Hf O O O O O O Hf O O Hf O O Hf O O Hf Hf O O O O Pm O O O O Pm Pm O Pm O O Pm O W O O O W Pm O O O", "tags": "10001100010110110101101110011001111100011100111000100111100001000000010011211212221112221112221121211221212112211211211221221222211222112112221111111111111111111111111", "positions_angstrom": [[0.938, 3.787, 10.104], [8.499, 0.38, 6.702], [6.005, 5.307, 8.294], [9.253, 5.872, 7.237], [5.905, 2.221, 12.247], [6.952, 3.454, 10.113], [2.183, 1.842, 8.482], [8.112, 10.235, 8.145], [0.698, 2.908, 6.562], [6.348, 8.836, 9.394], [9.8, 2.844, 7.409], [7.625, 7.06, 10.807], [1.013, 2.232, 9.576], [5.594, 0.103, 7.675], [6.519, 9.587, 16.711], [8.383, 1.635, 11.68], [1.512, 9.627, 8.151], [6.14, 7.74, 10.556], [10.091, 1.973, 8.746], [9.164, 7.24, 10.108], [4.351, 4.098, 9.99], [7.318, 10.379, 5.69], [6.5, 0.88, 10.061], [4.049, 5.35, 10.972], [5.168, 7.113, 15.971], [7.854, 5.862, 6.404], [1.434, 7.113, 6.387], [3.327, 10.351, 11.918], [2.954, 8.466, 10.081], [1.994, 0.681, 6.122], [9.397, 4.352, 7.775], [3.616, 8.844, 11.528], [1.091, 1.502, 14.854], [5.58, 10.253, 15.559], [9.641, 6.583, 17.935], [5.03, 6.529, 10.419], [5.011, 2.874, 6.487], [5.503, 6.865, 6.186], [4.252, 7.87, 6.194], [9.671, 8.665, 10.616], [3.169, 6.184, 14.806], [1.112, 1.27, 10.821], [9.069, 6.907, 8.5], [4.816, 9.271, 5.478], [10.162, 6.083, 10.764], [2.46, 5.626, 11.01], [6.068, 4.826, 13.245], [2.5, 8.381, 8.543], [2.096, 2.129, 6.878], [8.59, 2.023, 6.679], [0.916, 5.053, 11.123], [5.71, 4.23, 5.906], [5.738, 3.947, 9.17], [9.485, 7.188, 16.38], [6.326, 6.422, 13.596], [6.956, 2.094, 11.029], [9.191, 3.899, 14.899], [1.685, 7.072, 8.007], [0.053, 6.23, 6.269], [9.991, 10.393, 6.396], [1.025, 9.971, 6.621], [4.616, 4.899, 12.461], [6.66, 10.376, 8.857], [6.28, 5.552, 6.693], [3.852, 8.416, 7.661], [5.303, 1.534, 5.605], [3.381, 3.003, 6.453], [5.571, 2.79, 8.031], [1.128, 8.597, 5.792], [2.322, 2.262, 14.107], [5.718, 0.02, 6.052], [2.946, 6.941, 5.702], [9.363, 8.807, 16.547], [4.957, 10.454, 18.396], [6.587, 10.144, 22.395], [1.803, 8.139, 16.384], [7.473, 4.318, 12.659], [6.584, 4.897, 22.396], [10.168, 3.988, 18.399], [8.337, 4.571, 24.207], [8.337, 9.822, 24.208], [4.835, 6.011, 22.69], [6.261, 0.701, 14.448], [1.209, 0.832, 20.584], [2.836, 1.9, 20.096], [10.086, 10.145, 22.391], [1.343, 2.129, 24.155], [8.335, 11.26, 22.682], [8.321, 10.268, 17.5], [3.296, 6.768, 16.795], [6.817, 2.051, 20.129], [10.089, 2.17, 22.2], [4.837, 2.129, 24.154], [3.083, 4.898, 22.397], [4.73, 4.956, 17.214], [8.152, 8.87, 19.184], [4.837, 11.259, 22.682], [4.834, 1.207, 20.335], [1.334, 4.569, 24.215], [0.986, 6.144, 20.347], [1.292, 3.244, 20.123], [6.586, 7.421, 22.205], [3.085, 8.675, 23.786], [8.366, 6.382, 20.496], [3.085, 3.422, 23.782], [10.049, 2.168, 20.022], [10.086, 3.424, 23.783], [3.448, 3.822, 19.335], [6.452, 5.547, 16.19], [1.332, 9.822, 24.209], [1.336, 6.009, 22.689], [8.443, 5.083, 18.904], [6.751, 0.94, 18.477], [3.088, 2.175, 22.194], [8.428, 0.935, 20.637], [1.569, 4.9, 18.977], [4.832, 4.569, 24.21], [6.682, 7.686, 20.018], [9.337, 2.902, 16.741], [10.089, 4.894, 22.396], [8.329, 2.132, 24.152], [8.395, 3.441, 20.12], [1.342, 7.381, 24.158], [1.335, 11.261, 22.681], [5.161, 6.153, 20.542], [3.09, 7.425, 22.202], [3.084, 10.149, 22.4], [10.086, 7.421, 22.205], [8.338, 7.381, 24.16], [4.516, 0.611, 16.422], [4.553, 7.415, 13.964], [6.584, 2.171, 22.196], [4.837, 9.818, 24.208], [6.587, 8.673, 23.787], [10.455, 6.534, 15.227], [4.661, 9.316, 14.553], [10.086, 8.677, 23.784], [3.282, 6.29, 18.824], [1.875, 5.258, 16.997], [6.584, 3.424, 23.78], [8.338, 6.011, 22.687], [4.836, 7.378, 24.164], [1.629, 10.751, 15.806], [5.363, 9.014, 19.67], [5.968, 4.143, 14.732], [10.103, 10.612, 11.713], [9.621, 1.307, 18.246], [0.696, 2.623, 15.984], [0.878, 9.446, 18.496], [6.568, 6.24, 18.446], [7.879, 2.212, 13.918], [10.175, 7.992, 19.946], [2.959, 11.155, 18.468], [4.215, 1.194, 13.343], [3.107, 7.782, 12.624], [10.395, 1.017, 13.871], [1.493, 4.624, 14.84], [0.561, 4.792, 12.689], [4.802, 5.106, 19.062], [8.056, 6.639, 15.736], [3.704, 8.837, 17.657], [7.728, 4.193, 17.225], [2.096, 9.7, 17.26], [9.035, 5.757, 13.523], [8.381, 1.316, 16.058], [5.321, 8.588, 11.726], [5.976, 3.783, 19.459]]}, "notes_on_the_results": {"known_limit": "Where our DFT code holds a lanthanide's 4f shell in the core, it uses pslibrary's PAW files with an added f projector. That projector was set by agreement with VASP, so a repeat in VASP isn't wholly independent. "}, "run_times": ["melt and quench of 2 cells with the learned potential PET-MAD, 64 runs (167 atoms): 3,200 to 5,192 s each on 4 vCPUs (AMD EPYC, Intel Xeon).", "r²SCAN relaxation in our DFT code, 128 runs (167 atoms): 168 to 844 s each on 16 vCPUs (AMD EPYC, Intel Xeon).", "HSE06 single point in our DFT code, 4 runs (167 atoms): 476 to 1,114 s each on 16 vCPUs (AMD EPYC, Intel Xeon)."]}